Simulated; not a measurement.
{"formula": "Sc3Pt12Al", "space_group": "P4/mmm", "property": "electric field gradients and quadrupole couplings", "method": {"name": "r²SCAN", "program": "dft", "known_error": "These runs use's own PAW data, which differ from the ground state's."}, "notes": ["The gradients are for atoms at rest. Vzz is the tensor's principal value of largest size. A coupling is the size of eQVzz/h, for the isotope's tabulated quadrupole moment Q (Stone, IAEA, INDC(NDS)-0833, 2021). A site's number counts its element's sites in the structure's order.", "Spin–orbit coupling is left out, which can move the gradients at and beside Pt. In our tests it moved some heavy elements' by next to nothing, and Bi's in Bi₂Se₃ by over half."], "caution": "Some of these results are doubtful; see the notes after them.", "structure": {"cell": {"a": 3.962, "c": 15.78}, "sites": [["Sc", "1a", 0, 0, 0], ["Sc", "2g", 0, 0, 0.2529], ["Pt", "1c", 0.5, 0.5, 0], ["Pt", "1d", 0.5, 0.5, 0.5], ["Pt", "2h", 0.5, 0.5, 0.2535], ["Pt", "4i", 0, 0.5, 0.1265], ["Pt", "4i", 0, 0.5, 0.3801], ["Al", "1b", 0, 0, 0.5]], "relaxed_in": "r²SCAN", "starting_structure": "a calculated one from the Alexandria database"}, "values": {"sites": {"Sc1": {"Vzz_1e21_V_per_m2": 0.15, "asymmetry": 0.0, "isotope": "45Sc", "quadrupole_coupling_size_MHz": 0.795, "highest_NQR_line_MHz": 0.17}, "Sc2": {"Vzz_1e21_V_per_m2": 0.09, "asymmetry": 0.0, "isotope": "45Sc", "quadrupole_coupling_size_MHz": 0.495, "highest_NQR_line_MHz": 0.106}, "Pt1": {"Vzz_1e21_V_per_m2": -5.35, "asymmetry": 0.0, "Vzz_axis": "along c"}, "Pt2": {"Vzz_1e21_V_per_m2": -5.71, "asymmetry": 0.0, "Vzz_axis": "along c"}, "Pt3": {"Vzz_1e21_V_per_m2": -9.62, "asymmetry": 0.0, "Vzz_axis": "along c"}, "Pt4": {"Vzz_1e21_V_per_m2": -6.66, "asymmetry": 0.01, "Vzz_axis": "at right angles to c"}, "Pt5": {"Vzz_1e21_V_per_m2": -8.15, "asymmetry": 0.0, "Vzz_axis": "at right angles to c"}, "Al": {"Vzz_1e21_V_per_m2": -0.2, "asymmetry": 0.0, "isotope": "27Al", "quadrupole_coupling_size_MHz": 0.723, "highest_NQR_line_MHz": 0.217}}}, "ground_state": {"method": "r²SCAN", "program": "dft", "energy_above_hull_meV_per_atom": 3, "magnetic_order": "none"}, "notes_on_the_results": {"notes": ["By Löwdin's projections in the DFT code, Pt3's d orbitals hold 8.98 electrons, and dxy + dx²−y² − (dxz + dyz)/2 − dz² is +0.07, with z along the axis of Vzz; Pt4's d orbitals hold 8.98 electrons, and dxy + dx²−y² − (dxz + dyz)/2 − dz² is +0.07, with z along the axis of Vzz; Pt5's d orbitals hold 8.98 electrons, and dxy + dx²−y² − (dxz + dyz)/2 − dz² is +0.07, with z along the axis of Vzz. These counts move charge from anions to cations, so they compare only between sites with like neighbours, and to about 0.03 electron. A positive imbalance makes Vzz more positive, but uneven p orbitals, which aren't counted, often outweigh it.", "The gradient at Pt1, Pt2, Pt3, Pt4 and Pt5 is what is left of large parts that cancel.", "At Sc1, Sc2 and Al, a coarser mesh of k-points may change the gradient by up to a quarter, or by 0.04 × 10²¹ V/m² where it is small.", "We haven't compared a gradient at Pt1, Pt2, Pt3, Pt4 and Pt5 with measurement, so the known error doesn't cover it."]}, "run_times": {"this_property": ["r²SCAN single point with electric field gradients (16 atoms, 768 k-points): 1.7 min on 4 vCPUs (Intel Xeon).", "r²SCAN single point with electric field gradients on a coarser k-mesh as a check (16 atoms, 392 k-points): 93 s on 4 vCPUs (Intel Xeon).", "r²SCAN single point (16 atoms, 864 k-points): 36 s on 16 vCPUs (Intel Xeon).", "Together these used 22 vCPU-minutes."]}}